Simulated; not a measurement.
{"material": "Hf0.5Zr0.5O2 with La on 6.25% of the cation sites and Cl on 3.12% of the anion sites, stress-free", "wanted": "its permittivity, stiffness and piezoelectric constants", "series": ["Hf0.5Zr0.5O2 with 2 La on cation sites and 2 X on anion sites, in a cell of 32 formula units, stress-free: the element X changes", "Hf0.5Zr0.5O2 with 2 X on cation sites and 2 Cl on anion sites, in a cell of 32 formula units, stress-free: the element X changes", "Hf0.5Zr0.5O2 with n La on cation sites and n Cl on anion sites, in a cell of 32 formula units, stress-free: the number n changes", "Fluorite oxides with 2 La on cation sites and 2 Cl on anion sites, in a cell of 32 formula units, stress-free: the host changes"], "method": "Plane-wave PAW DFT in our DFT code, at 0 K, in a neutral periodic cell of 32 formula units, Hf15Zr15La2O62Cl2, with a smooth cutoff centred at 570 eV (510 in HSE06). Structures were searched with the learned potential PET-MAD, and relaxed on the forces of r²SCAN+rVV10. The cations are in one fixed quasi-random arrangement. Vacancies and guest anions are on the lowest sites that a search of each stress-free phase found. The search for the tetragonal phase leans against forms in which Hf and Zr lose their eighth bond, so such a form can lie lower. The cell's edges are relaxed and its angles held, but for the monoclinic one. Values in r²SCAN, PBEsol, LDA and HSE06 are each relaxed again in that functional, on its own lattice. Gaps are between the last filled and the first empty level on four k-points that include Γ, after a search for lower electronic states. Optical permittivities and Born charges are by perturbation theory, on k-points that our DFT code refines. The ions' harmonic response, the stiffness and the Berry phases are by finite differences on the k-point (¼, ¼, ¼), and in HSE06 on those four points.", "definitions": "Permittivities are relative and at fixed strain, stiffnesses are at fixed field, and piezoelectric constants are the proper ones. All are those of one domain, with no part from moving walls, hopping defects or a change of phase. Axes 1, 2 and 3 are x, y and z, which lie along or near each cell's a, b and c. In the polar phase a is the long axis, and c points along the polarisation as counted from the fluorite structure. The tetragonal phase has a cell like the fluorite's, and its fourfold axis is that of its largest shift, which is usually a. d33f is along c, with the plane across it clamped. A mean is a third of the trace. The effective polar frequency is that at which one vibration with all the Born charges' strength would give the ions' part of the permittivity. The shifts are means along axis 3, for a field or a strain along it, and linearity is tested only there. Coordinations are Hoppe's effective ones.", "known_errors": ["Mean errors of r²SCAN+rVV10 against measurements at room temperature, with marks that were set beforehand: monoclinic and polar fluorites' static permittivity, 17% on 4 values (mark 25%); bulk yttria-stabilised zirconia's static permittivity, 21% on 4 values (mark 20%) and 44% on 1 change with doping, which misses; doped tetragonal and cubic films' static permittivity, 41% on 6 values (mark 25%), which misses; yttria-stabilised zirconia's optical permittivity, 9% on 1 value (mark 10%).", "For HfO2 and its alloys alone, the sizes were off by these amounts: static permittivity −31 to +145% (8 values).", "For ZrO2 and its alloys alone, the sizes were off by these amounts: static permittivity −11 to +27% (6 values); optical permittivity +9% (1 value).", "Laboratories differ by up to about half on these permittivities. Stiffnesses, piezoelectric constants, strained films and uncompensated vacancies weren't checked against measurements.", "Against denser k-meshes, in one or two doped cells, the semilocal permittivities, stiffnesses and e33 moved by 0.2% at most, and the shears' e by under 2%, but the one k-point splits tetragonal HfO2's two equal principal values by up to 6%.", "In 16 polar cells VASP, along our DFT code's patterns of shifts, differed on average by 2.9% in the ions' part of ε33, 3.7% in e33 and 0.6% in C33.", "In 3 doped hafnias, the standard deviation between two or three quasi-random arrangements was 0 to 2% in the monoclinic phase's mean static permittivity, 1 to 5% in the polar one's, 18 to 39% in the tetragonal one's and 7 to 43% in e33.", "In 5 doped zirconias, the standard deviation between two or three quasi-random arrangements was 0 to 1% in the monoclinic phase's mean static permittivity, 1 to 10% in the polar one's, 2 to 7% in the tetragonal one's and 3 to 32% in e33."], "doubts": ["Some of these results are doubtful; see the notes after them."], "phases": {"polar orthorhombic (Pca2₁)": {"mean_static_permittivity": {"r²SCAN+rVV10": 23.9, "r²SCAN": 24.9, "PBEsol": 25.1, "LDA": 23.4, "HSE06": 24.1}, "static_permittivity_11_22_33": {"r²SCAN+rVV10": [21.4, 24.7, 25.6], "r²SCAN": [22.1, 25.8, 26.7], "PBEsol": [22.6, 26.5, 26.2], "LDA": [21.2, 24.8, 24.3], "HSE06": [21.3, 25.0, 26.2]}, "mean_optical_permittivity": {"r²SCAN+rVV10": 4.93, "r²SCAN": 4.9, "PBEsol": 5.37, "LDA": 5.38, "HSE06": 4.57}, "e33_C_per_m2": {"r²SCAN+rVV10": -1.51, "r²SCAN": -1.38, "PBEsol": -1.43, "LDA": -1.65, "HSE06": -1.42}, "e31_C_per_m2": {"r²SCAN+rVV10": -1.59, "r²SCAN": -1.93, "PBEsol": -1.54, "LDA": -1.24, "HSE06": -2.08}, "e32_C_per_m2": {"r²SCAN+rVV10": -1.77, "r²SCAN": -1.86, "PBEsol": -1.68, "LDA": -1.59, "HSE06": -1.93}, "e15_C_per_m2": {"r²SCAN+rVV10": -0.22, "r²SCAN": -0.3, "PBEsol": -0.22, "LDA": -0.15, "HSE06": -0.34}, "e24_C_per_m2": {"r²SCAN+rVV10": 0.62, "r²SCAN": 0.63, "PBEsol": 0.65, "LDA": 0.63, "HSE06": 0.59}, "d33_pm_per_V": {"r²SCAN+rVV10": -2.8, "r²SCAN": -2.0, "PBEsol": -2.7, "LDA": -3.7, "HSE06": -2.0}, "d31_pm_per_V": {"r²SCAN+rVV10": -2.4, "r²SCAN": -4.0, "PBEsol": -2.4, "LDA": -0.9, "HSE06": -4.8}, "d32_pm_per_V": {"r²SCAN+rVV10": -3.2, "r²SCAN": -3.3, "PBEsol": -3.1, "LDA": -2.8, "HSE06": -3.3}, "d15_pm_per_V": {"r²SCAN+rVV10": -2.6, "r²SCAN": -3.6, "PBEsol": -2.7, "LDA": -1.6, "HSE06": -4.3}, "d24_pm_per_V": {"r²SCAN+rVV10": 8.1, "r²SCAN": 8.4, "PBEsol": 8.9, "LDA": 8.0, "HSE06": 7.6}, "d33f_pm_per_V": {"r²SCAN+rVV10": -4.62, "r²SCAN": -4.17, "PBEsol": -4.51, "LDA": -5.05, "HSE06": -4.15}, "C11_C22_C33_GPa": {"r²SCAN+rVV10": [352, 349, 342], "r²SCAN": [326, 344, 345], "PBEsol": [339, 337, 331], "LDA": [375, 356, 341], "HSE06": [316, 349, 353]}, "C23_C13_C12_GPa": {"r²SCAN+rVV10": [118, 100, 143], "r²SCAN": [115, 90, 129], "PBEsol": [116, 100, 139], "LDA": [124, 115, 159], "HSE06": [114, 84, 122]}, "C44_C55_C66_GPa": {"r²SCAN+rVV10": [78, 87, 119], "r²SCAN": [76, 80, 114], "PBEsol": [74, 81, 113], "LDA": [79, 90, 122], "HSE06": [79, 78, 114]}, "Hill_bulk_and_shear_moduli_GPa": {"r²SCAN+rVV10": [196, 100], "r²SCAN": [187, 97], "PBEsol": [190, 95], "LDA": [207, 102], "HSE06": [184, 99]}, "gap_eV": {"r²SCAN+rVV10": 4.26, "r²SCAN": 4.27, "PBEsol": 3.74, "LDA": 3.73, "HSE06": 5.41}, "lattice_constants_A": {"r²SCAN+rVV10": [5.316, 5.103, 5.123], "r²SCAN": [5.333, 5.116, 5.141], "PBEsol": [5.305, 5.097, 5.115], "LDA": [5.259, 5.058, 5.07], "HSE06": [5.324, 5.112, 5.135]}, "what_explains_them_in_r²SCAN+rVV10": {"volume_per_cation_site_A3": 34.74, "density_g_per_cm3": 8.045, "by_element": {"La": {"coordination": 6.8, "bond_A": 2.412, "bader_charge_e": 2.16, "mean_born_charge_e": 4.31, "shift_against_O_pm_per_MV_per_cm": 0.92, "shift_against_O_pm_per_percent_of_strain": -1.37}, "Hf": {"coordination": 6.6, "bond_A": 2.141, "bader_charge_e": 2.72, "mean_born_charge_e": 5.23, "shift_against_O_pm_per_MV_per_cm": 0.83, "shift_against_O_pm_per_percent_of_strain": -1.07}, "Zr": {"coordination": 6.5, "bond_A": 2.148, "bader_charge_e": 2.67, "mean_born_charge_e": 5.28, "shift_against_O_pm_per_MV_per_cm": 0.91, "shift_against_O_pm_per_percent_of_strain": -1.11}, "O": {"coordination": 3.3, "bond_A": 2.147, "bader_charge_e": -1.35, "mean_born_charge_e": -2.65}, "Cl": {"coordination": 3.3, "bond_A": 2.55, "bader_charge_e": -0.69, "mean_born_charge_e": -1.17, "shift_against_O_pm_per_MV_per_cm": -0.26, "shift_against_O_pm_per_percent_of_strain": 0.47}}, "largest_shear_stress_that_the_held_shape_leaves_GPa": 1.1, "anions'_mean_polar_shift_A": 0.315, "vacancies'_and_guest_anions'_sites": [{"what": "Cl", "bonded_sites": ["Zr", "Zr", "Zr"], "nearest_dopant_A": 3.5}, {"what": "Cl", "bonded_sites": ["Hf", "Hf", "Zr"], "nearest_dopant_A": 3.6}], "effective_polar_frequency_per_cm": 292, "ions'_part_of_the_permittivity_33": {"linear": 20.8, "between fields of ±1 MV/cm": 20.8}, "with_the_ions_clamped": {"e33_C_per_m2": 0.57, "C33_GPa": 403}, "ions'_part_of_e33_C_per_m2": {"linear": -2.08, "between strains of ±0.5%": -2.08}}}, "tetragonal (P4₂/nmc)": {"mean_static_permittivity": {"r²SCAN+rVV10": 31.4, "r²SCAN": 31.5, "PBEsol": 29.5, "LDA": 29.9, "HSE06": 37.8}, "static_permittivity's_principal_values": {"r²SCAN+rVV10": [23.4, 28.7, 42.0], "r²SCAN": [23.4, 29.6, 41.7], "PBEsol": [23.7, 30.3, 34.4], "LDA": [23.0, 27.8, 39.0], "HSE06": [22.9, 28.7, 61.9]}, "mean_optical_permittivity": {"r²SCAN+rVV10": 4.89, "r²SCAN": 4.86, "PBEsol": 5.32, "LDA": 5.34, "HSE06": 4.54}, "Hill_bulk_and_shear_moduli_GPa": {"r²SCAN+rVV10": [194, 67]}, "gap_eV": {"r²SCAN+rVV10": 4.26, "r²SCAN": 4.29, "PBEsol": 3.82, "LDA": 3.8, "HSE06": 5.45}, "lattice_constants_A": {"r²SCAN+rVV10": [5.238, 5.148, 5.192], "r²SCAN": [5.26, 5.16, 5.204], "PBEsol": [5.235, 5.136, 5.177], "LDA": [5.182, 5.095, 5.133], "HSE06": [5.255, 5.151, 5.194]}, "share_of_Hf_and_Zr_with_eight_bonds_of_those_that_vacancies_allow": {"r²SCAN+rVV10": 0.37, "r²SCAN": 0.33, "PBEsol": 0.3, "LDA": 0.33, "HSE06": 0.3}, "what_explains_them_in_r²SCAN+rVV10": {"volume_per_cation_site_A3": 34.99, "density_g_per_cm3": 7.987, "by_element": {"La": {"coordination": 7.3, "bond_A": 2.429, "bader_charge_e": 2.16, "mean_born_charge_e": 4.33, "shift_against_O_pm_per_MV_per_cm": 0.42}, "Hf": {"coordination": 6.6, "bond_A": 2.14, "bader_charge_e": 2.73, "mean_born_charge_e": 5.24, "shift_against_O_pm_per_MV_per_cm": 1.41}, "Zr": {"coordination": 6.4, "bond_A": 2.144, "bader_charge_e": 2.67, "mean_born_charge_e": 5.29, "shift_against_O_pm_per_MV_per_cm": 1.23}, "Cl": {"coordination": 3.4, "bond_A": 2.617, "bader_charge_e": -0.71, "mean_born_charge_e": -1.23, "shift_against_O_pm_per_MV_per_cm": -0.49}, "O": {"coordination": 3.3, "bond_A": 2.15, "bader_charge_e": -1.35, "mean_born_charge_e": -2.65}}, "largest_shear_stress_that_the_held_shape_leaves_GPa": 1.7, "anions'_mean_tetragonal_shift_along_a_b_c_A": [0.28, 0.01, 0.07], "vacancies'_and_guest_anions'_sites": [{"what": "Cl", "bonded_sites": ["La", "Zr", "Zr", "Zr"], "nearest_dopant_A": 2.4}, {"what": "Cl", "bonded_sites": ["Hf", "Zr", "Zr", "Zr"], "nearest_dopant_A": 4.1}], "effective_polar_frequency_per_cm": 245, "ions'_part_of_the_permittivity_33": {"linear": 29.8, "between fields of ±1 MV/cm": 31.3}}}, "monoclinic (P2₁/c)": {"mean_static_permittivity": {"r²SCAN+rVV10": 19.7, "r²SCAN": 20.3, "PBEsol": 20.6, "LDA": 19.4, "HSE06": 19.5}, "static_permittivity's_principal_values": {"r²SCAN+rVV10": [16.7, 20.7, 21.7], "r²SCAN": [17.2, 21.4, 22.3], "PBEsol": [17.4, 21.6, 22.8], "LDA": [16.4, 20.2, 21.6], "HSE06": [16.7, 20.4, 21.2]}, "mean_optical_permittivity": {"r²SCAN+rVV10": 4.8, "r²SCAN": 4.76, "PBEsol": 5.2, "LDA": 5.22, "HSE06": 4.44}, "Hill_bulk_and_shear_moduli_GPa": {"r²SCAN+rVV10": [168, 91]}, "gap_eV": {"r²SCAN+rVV10": 4.19, "r²SCAN": 4.18, "PBEsol": 3.65, "LDA": 3.65, "HSE06": 5.29}, "lattice_constants_A": {"r²SCAN+rVV10": [5.276, 5.155, 5.297], "r²SCAN": [5.314, 5.179, 5.3], "PBEsol": [5.283, 5.155, 5.284], "LDA": [5.225, 5.109, 5.248], "HSE06": [5.317, 5.184, 5.284]}, "what_explains_them_in_r²SCAN+rVV10": {"angles_deg": [90.0, 90.0, 98.5], "volume_per_cation_site_A3": 35.61, "density_g_per_cm3": 7.848, "by_element": {"La": {"coordination": 6.4, "bond_A": 2.379, "bader_charge_e": 2.15, "mean_born_charge_e": 4.33, "shift_against_O_pm_per_MV_per_cm": 0.65}, "Hf": {"coordination": 6.6, "bond_A": 2.134, "bader_charge_e": 2.71, "mean_born_charge_e": 5.18, "shift_against_O_pm_per_MV_per_cm": 0.58}, "Zr": {"coordination": 6.6, "bond_A": 2.149, "bader_charge_e": 2.67, "mean_born_charge_e": 5.24, "shift_against_O_pm_per_MV_per_cm": 0.6}, "O": {"coordination": 3.4, "bond_A": 2.146, "bader_charge_e": -1.35, "mean_born_charge_e": -2.62}, "Cl": {"coordination": 3.6, "bond_A": 2.635, "bader_charge_e": -0.71, "mean_born_charge_e": -1.22, "shift_against_O_pm_per_MV_per_cm": 0.19}}, "largest_shear_stress_that_the_held_shape_leaves_GPa": 0.4, "vacancies'_and_guest_anions'_sites": [{"what": "Cl", "bonded_sites": ["La", "Zr", "Zr"], "nearest_dopant_A": 2.1}, {"what": "Cl", "bonded_sites": ["Hf", "Hf", "Zr"], "nearest_dopant_A": 3.6}], "effective_polar_frequency_per_cm": 326, "ions'_part_of_the_permittivity_33": {"linear": 15.9, "between fields of ±1 MV/cm": 15.9}}}}, "changes": {"from": "Hf0.5Zr0.5O2, stress-free", "the polar phase's mean static permittivity": {"r²SCAN+rVV10": 1.0, "r²SCAN": 1.3, "PBEsol": 0.9, "LDA": 0.7, "HSE06": 1.4, "methods_agree_on_the_sign": "yes"}, "the polar phase's e33, in C/m²": {"r²SCAN+rVV10": 0.01, "r²SCAN": -0.01, "PBEsol": 0.01, "LDA": -0.04, "HSE06": -0.07, "methods_agree_on_the_sign": "too close to tell"}, "the polar phase's d33 with its plane clamped, in pm/V": {"r²SCAN+rVV10": -0.74, "r²SCAN": -0.69, "PBEsol": -0.69, "LDA": -0.89, "HSE06": -0.83, "methods_agree_on_the_sign": "yes"}, "the tetragonal phase's mean static permittivity": {"r²SCAN+rVV10": -28.8, "r²SCAN": -45.8, "PBEsol": -33.9, "LDA": -16.3, "HSE06": -25.1, "methods_agree_on_the_sign": "yes"}, "the monoclinic phase's mean static permittivity": {"r²SCAN+rVV10": 1.2, "r²SCAN": 1.5, "PBEsol": 1.2, "LDA": 0.9, "HSE06": 1.4, "methods_agree_on_the_sign": "yes"}}, "r²SCAN+rVV10_structure_of_the_polar_phase": {"cell_A": [[10.632, 0.0, 0.0], [0.0, 10.206, 0.0], [0.0, 0.0, 10.247]], "fractional_positions": {"La": "0.9978 0.0038 0.9956; 0.7562 0.5015 0.7479", "Hf": "0.9826 0.9868 0.5081; 0.0090 0.7671 0.2653; 0.9856 0.4889 0.4981; 0.0185 0.2519 0.7336; 0.7323 0.7570 0.4969; 0.7305 0.2531 0.5013; 0.5160 0.7611 0.7485; 0.5161 0.7580 0.2477; 0.4829 0.4956 0.0023; 0.4830 0.4892 0.5030; 0.5144 0.2572 0.7506; 0.2656 0.9874 0.2532; 0.2553 0.7667 0.9933; 0.2338 0.7578 0.5001; 0.2418 0.2629 0.9994", "Zr": "0.0206 0.7495 0.7496; 0.9929 0.4317 0.9910; 0.0166 0.2585 0.2560; 0.7635 0.9929 0.7400; 0.7652 0.9943 0.2552; 0.7212 0.7979 0.9948; 0.7619 0.4838 0.2693; 0.7256 0.2561 0.0042; 0.4785 0.0022 0.0027; 0.4832 0.9889 0.4981; 0.5121 0.2617 0.2523; 0.2652 0.9905 0.7473; 0.2683 0.4913 0.7456; 0.2673 0.4984 0.2536; 0.2366 0.2564 0.4952", "O": "0.8623 0.8595 0.8701; 0.8815 0.8444 0.6233; 0.8688 0.8563 0.3813; 0.8696 0.8462 0.1371; 0.9576 0.5755 0.8054; 0.8200 0.5865 0.5355; 0.9359 0.5875 0.3086; 0.8790 0.3206 0.8780; 0.8865 0.3458 0.6165; 0.8671 0.3506 0.3793; 0.8730 0.3505 0.1358; 0.9359 0.0792 0.7695; 0.8098 0.0791 0.5485; 0.9380 0.0858 0.3107; 0.7986 0.0897 0.0733; 0.6120 0.9179 0.8753; 0.6307 0.8881 0.6227; 0.6159 0.8894 0.3754; 0.6221 0.9096 0.1301; 0.6762 0.6934 0.8249; 0.5746 0.6490 0.5786; 0.6825 0.6614 0.3154; 0.5627 0.6696 0.0694; 0.6033 0.3830 0.8859; 0.6213 0.3792 0.6187; 0.6163 0.3934 0.3804; 0.6280 0.3971 0.1346; 0.6834 0.1624 0.8151; 0.5668 0.1488 0.5743; 0.6794 0.1628 0.3205; 0.5551 0.1682 0.0706; 0.3768 0.8590 0.8716; 0.3825 0.8540 0.6208; 0.3641 0.8526 0.3722; 0.3858 0.8618 0.1239; 0.4406 0.5899 0.8207; 0.3206 0.5901 0.5655; 0.4366 0.5920 0.3221; 0.3191 0.5975 0.0726; 0.3649 0.3604 0.8746; 0.3829 0.3529 0.6236; 0.3675 0.3585 0.3744; 0.3829 0.3595 0.1239; 0.4247 0.0976 0.8232; 0.3154 0.0889 0.5674; 0.4317 0.0891 0.3183; 0.3017 0.0882 0.0698; 0.1344 0.8813 0.8683; 0.1326 0.8919 0.6228; 0.1154 0.8982 0.3805; 0.1445 0.8767 0.1356; 0.1995 0.6587 0.8144; 0.0708 0.6568 0.5655; 0.1796 0.6620 0.3221; 0.1272 0.3827 0.8644; 0.1357 0.3900 0.6196; 0.1169 0.3948 0.3737; 0.1435 0.4078 0.1249; 0.1754 0.1481 0.8261; 0.0693 0.1584 0.5558; 0.1851 0.1600 0.3114; 0.0576 0.2099 0.0589", "Cl": "0.7967 0.5706 0.0331; 0.0487 0.6623 0.0447"}}, "notes_on_the_results": {"doubts": ["In every method the tetragonal cell has distorted with the cell's own period, and only 30 to 37% of the Hf and Zr that could have eight bonds keep them. That can halve its permittivity."]}, "run_times": ["one phase's search with PET-MAD, and its r²SCAN+rVV10 relaxations in our DFT code, 6 runs (96 atoms): 1,066 to 5,707 s each on 8 vCPUs (AMD EPYC, Intel Xeon).", "r²SCAN+rVV10 relaxations and responses to fields and strains, for 3 phases, in our DFT code (96 atoms): 7,150 s on 16 vCPUs (Intel Xeon Platinum 8488C).", "the phases relaxed again in r²SCAN, in our DFT code, with steps from PET-MAD (96 atoms): 393 s on 8 vCPUs (Intel Xeon).", "r²SCAN relaxations and responses to fields and strains, for 3 phases, in our DFT code (96 atoms): 3,030 s on 16 vCPUs (Intel Xeon).", "the phases relaxed again in PBEsol, in our DFT code, with steps from PET-MAD (96 atoms): 288 s on 8 vCPUs (Intel Xeon).", "PBEsol relaxations and responses to fields and strains, for 3 phases, in our DFT code (96 atoms): 2,135 s on 16 vCPUs (Intel Xeon).", "the phases relaxed again in LDA, in our DFT code, with steps from PET-MAD (96 atoms): 463 s on 8 vCPUs (Intel Xeon).", "LDA relaxations and responses to fields and strains, for 3 phases, in our DFT code (96 atoms): 2,521 s on 16 vCPUs (Intel Xeon).", "HSE06 relaxations and responses to fields and strains, for 3 phases, in our DFT code (96 atoms): 534 s on one H100."]}